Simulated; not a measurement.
{"formula": "Gd2SnS5", "space_group": "Pbam", "property": "altermagnetism and spin splitting", "method": {"name": "r²SCAN", "program": "dft", "known_error": "Its classing of a given order agreed with a second analysis for all 137 antiferromagnets in our tests, so it is as sure as the calculated order and structure."}, "notes": ["The values leave out spin–orbit coupling.", "The remaining notes are on the crystal's structure and ground state.", "r²SCAN can choose the wrong magnetic order, or give one to a crystal that really has none."], "caution": "The crystal's structure or ground state is in some doubt; see the notes after the results.", "values": {"is_altermagnet": false, "largest_spin_moment_within_a_sphere_μB": 6.98, "best_other_order_less_best_altermagnet_meV_per_magnetic_atom": -3.8}, "structure": {"cell": {"a": 7.794, "b": 11.368, "c": 3.836}, "sites": [["Gd", "4g", 0.0311, 0.327, 0], ["Sn", "2b", 0, 0, 0.5], ["S", "2d", 0, 0.5, 0.5], ["S", "4g", 0.1701, 0.0939, 0], ["S", "4h", 0.1737, 0.8058, 0.5]], "relaxed_in": "r²SCAN", "starting_structure": "a measured one from the Crystallography Open Database"}, "ground_state": {"method": "r²SCAN", "program": "dft", "energy_above_hull_meV_per_atom": 2, "magnetic_order": "antiferromagnetic"}, "notes_on_the_results": {"notes": ["In the calculated order, spins are parallel out to 3.84 Å, and opposed in all of the Gd–Gd pairs at 3.96 Å and in all at 4.27 Å. The real crystal's pattern can be another.", "It isn't an altermagnet, since an inversion takes one spin's atoms to the other's, which makes the two spins' bands the same at every k-point. Of the orders that were searched, the best altermagnet lies 3.8 meV per Gd higher. That compares the best order of each sort on the structure and k-points of the search's rougher runs, and so leaves out what each gains by relaxing.", "The remaining notes are on the crystal's structure and ground state.", "In r²SCAN, a gap as narrow as this crystal's is often half the real one, or less."]}}